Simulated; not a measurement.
{"formula": "Ti6NiPd5", "space_group": "C2/m", "property": "relaxed structure and formation energy", "method": {"name": "r²SCAN", "program": "dft", "known_error": "On alloys and other crystals with few anions or none in our tests, it missed measured formation enthalpies by 0.05 eV per atom and volumes by 1.5% on average. Its competing phases and elements may have used any of our builds. Put on one zero, their energies agreed within 0.13 meV per atom in nine of ten, but about one magnetic run in fifty ended in another state."}, "notes": ["A learned potential took the relaxation's first steps, and DFT finished it. No distortion of lower symmetry was looked for, except any that an order of spins or orbitals brings, so the crystal may be unstable against one.", "The hull is built from a list of measured and predicted phases of these elements, in the same method. Most of those were relaxed by a learned potential and then loosely by DFT, which in a few left the potential's cell as it was.", "In our tests the cohesive energies of 22 transition metals missed by 0.4 eV per atom on average, and a compound carries its elements' errors in proportion.", "The states at the Fermi level are averaged over about 0.1 eV.", "A label such as Ti1 counts that element's sites, in the structure's order.", "The formation energy is relative to ω-Ti (lower in r²SCAN than its usual form), ferromagnetic fcc Ni and fcc Pd (ferromagnetic in r²SCAN, unlike the real metal; the moments lower that metal by about 10 meV per Pd atom).", "Our list of phases has no other structure of this formula, so none was compared.", "r²SCAN can give a metal moments that are too large, or that the real one lacks, and can choose the wrong order."], "values": {"formation_energy_eV_per_atom": -0.497, "energy_above_hull_meV_per_atom": 33, "cohesive_energy_eV_per_atom": 4.94, "band_gap_eV": 0.0, "states_at_fermi_level_per_eV_per_atom": 0.81, "unenhanced_sommerfeld_coefficient_mJ_per_K2_per_mol_of_atoms": 1.9, "density_g_per_cm3": 8.06, "volume_Å3_per_atom": 15.08, "magnetic_order": "antiferromagnetic", "kind_of_order_is_decided_in_this_method": true, "net_moment_μB_per_formula_unit": 0.0, "dimensions_of_bonding": 3, "is_polar": false, "nearest_neighbours_Å": {"Ti–Ni": 2.69, "Ti–Pd": 2.7}, "neighbours": {"Ti1": "2 Ni at 2.73 Å, 4 Ti (1 at 2.74, 2 at 2.75 and 1 at 2.90 Å) and 6 Pd (2 at 2.76, 2 at 2.77 and 2 at 2.80 Å) [cuboctahedron]", "Ti2": "1 Ni at 2.69 Å, 7 Pd at 2.70 to 2.79 Å and 4 Ti at 2.75 to 2.95 Å [cuboctahedron]", "Ni": "8 Ti (4 at 2.69 and 4 at 2.73 Å) and 4 Pd (2 at 2.79 and 2 at 2.82 Å) [cuboctahedron]", "Pd1": "8 Ti (4 at 2.71 and 4 at 2.77 Å), 2 Ni at 2.82 Å and 2 Pd at 2.83 Å [cuboctahedron]", "Pd2": "8 Ti at 2.70 to 2.79 Å, 1 Ni at 2.79 Å and 3 Pd (2 at 2.82 and 1 at 2.83 Å) [cuboctahedron]", "Pd3": "8 Ti (2 at 2.76, 4 at 2.77 and 2 at 2.80 Å) and 4 Pd (2 at 2.82 and 2 at 2.83 Å) [cuboctahedron]"}, "lowest_mixture_of_other_formulas": [{"formula": "Ti2Pd3", "space_group": "Cmcm", "share_of_atoms": 0.417, "formation_energy_eV_per_atom": -0.616, "structure_is_from": "the Materials Project"}, {"formula": "Ti2Pd", "space_group": "I4/mmm", "share_of_atoms": 0.375, "formation_energy_eV_per_atom": -0.453, "structure_is_from": "the Materials Project"}, {"formula": "Ti2Ni2Pd", "space_group": "P4/mbm", "share_of_atoms": 0.208, "formation_energy_eV_per_atom": -0.498, "structure_is_from": "Alexandria"}], "energy_above_that_mixture_meV_per_atom": 33}, "structure": {"cell": {"a": 13.59, "b": 5.635, "c": 4.731, "beta": 92.59}, "sites": [["Ti", "4g", 0, 0.2428, 0], ["Ti", "8j", 0.1615, 0.2456, 0.6691], ["Ni", "2c", 0, 0, 0.5], ["Pd", "2d", 0, 0.5, 0.5], ["Pd", "4i", 0.1678, 0, 0.1798], ["Pd", "4i", 0.3313, 0, 0.8287]], "relaxed_in": "r²SCAN", "before_relaxation": {"source": "a calculated one from the Alexandria database", "space_group": "C2/m", "cell": {"a": 13.643, "b": 5.659, "c": 4.762, "beta": 92.14}, "sites": [["Ti", "4g", 0, 0.2436, 0], ["Ti", "8j", 0.1629, 0.2465, 0.6642], ["Ni", "2c", 0, 0, 0.5], ["Pd", "2d", 0, 0.5, 0.5], ["Pd", "4i", 0.166, 0, 0.1745], ["Pd", "4i", 0.3322, 0, 0.8354]]}}, "run_times": {"relaxation_and_ground_state": ["The learned potential PET-OMat, first guess at the structure, which DFT may not use (12 atoms): 7 s on 4 vCPUs (Intel Xeon).", "r²SCAN single point, 2 runs (12 atoms): 22 s (192 k-points, light settings) and 26 s (48 k-points, spin-polarised) on 4 vCPUs (Intel Xeon).", "r²SCAN single point, 29 runs (spin-polarised): from 10 s (12 atoms, 240 k-points, light settings) to 92 s (24 atoms, 288 k-points) on 16 vCPUs, summing to 19 min.", "r²SCAN relaxation, 3 runs (spin-polarised): from 44 s (12 atoms, 540 k-points, 4 steps) to 2.3 min (24 atoms, 288 k-points, 4 steps) on 16 vCPUs, summing to 3.9 min.", "r²SCAN single point, 3 runs (spin-polarised, light settings): from 1.9 min (12 atoms, 192 k-points) to 2.5 min (24 atoms, 108 k-points) on 16 vCPUs (Intel Xeon), summing to 6.6 min.", "r²SCAN single point with band energies (24 atoms, 288 k-points, bands at 164 k-points, spin-polarised): 2.9 min on 16 vCPUs (Intel Xeon).", "Together these used 8.6 vCPU-hours."]}}